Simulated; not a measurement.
{"material": "amorphous SiO₂/largely crystalline HfO₂ with an oxide layer of 75% Ac and 25% Sr", "family": "dipole layers between amorphous silica and largely crystalline hafnia", "design": {"dopant": "Ac", "codopant": "Sr", "share": 25}, "added_cations_1e14_per_cm2": {"Ac": 5.44, "Sr": 1.81}, "method": "Learned potentials made this structure. NEP89 quenched the two films, and PET-MAD relaxed them, and then, with every mass set to 25 u, melted the middle of the stack at 5000 K, held it at 3200 K for 4.5 ps, cooled it to 1400 K in 9 ps and then to 100 K, and relaxed it. r²SCAN at 500 eV (PAW, Γ point, dipole correction) then relaxed it for up to 12 steps, towards 0.12 eV/Å. Atoms tagged 0 stayed where the potentials put them, and those tagged 2 moved as one body. The undoped stacks' and crystalline oxides' values were calculated beforehand in the DFT code, with the same PAW files. A threshold shift is the vacuum step of a blank, which is the same stack with a layer of HfO₂, less this stack's.", "check_against_measurements": "This method missed its check: for six elements, differences between mean shifts were 0.32 V off, where 0.25 was allowed and predicting no change gives 0.44. That supports a large change's direction, and not its size. The other quantities are unchecked. No measured shift was compared for Ac. Measured with Sr alone, in other stacks: the most negative of five caps of unknown dose (Kirsch et al., Applied Physics Letters, 2008), whose shifts were 0.25 to 0.6 V in size (Sivasubramani et al., VLSI Symposium 2007).", "limits": "There is no silicon channel, gate metal or fixed charge, and the layer was put at the interface by hand. The potentials have no explicit long-range electrostatics. PET-MAD's energies favour large dipoles more than r²SCAN's do, so it probably exaggerates differences between layers. The slab's free faces can set its gap. The melt's height is fixed by an assumed volume for each oxide, which the added thickness mostly repeats.", "note": "This is one small glass. Its step scatters from glass to glass by 0.6 to 1.2 V, depending on the layer, so only the mean of many is a prediction. A state's shares are as the DFT code divides it among the atoms, and another division would give other shares.", "zero_of_the_shifts": "The blank only adds HfO₂ to HfO₂, which should shift nothing, yet its vacuum step lies 0.26 ± 0.05 V from that of the stack with no layer, for an unknown cause. So the zero of these shifts is unsure by about that much, and those from the blank were mostly more negative than the measured ones.", "threshold_shift_of_all_cells_V": {"mean": -0.721, "standard_error": 0.079, "cells": 128, "mean_from_the_stack_with_no_layer": -0.456}, "r2SCAN": {"vacuum_step_hafnia_less_silica_eV": -1.585, "slab_gap_eV": 4.042, "highest_filled_state_shares": {"Si": 0.04, "O": 0.92, "Hf": 0.0, "Ac": 0.04, "Sr": 0.0}, "lowest_empty_state_shares": {"Si": 0.0, "O": 0.4, "Hf": 0.6, "Ac": 0.0, "Sr": 0.0}, "threshold_shift_V": 0.338, "largest_force_left_eV_per_angstrom": 0.093, "dopants": {"Ac": {"effective_coordination_number": 5.92, "oxygen_bond_angstrom": 2.552, "share_of_its_oxygens_on_Si": 0.48, "share_of_its_oxygens_on_Hf": 0.55}, "Sr": {"effective_coordination_number": 4.73, "oxygen_bond_angstrom": 2.506, "share_of_its_oxygens_on_Si": 0.56, "share_of_its_oxygens_on_Hf": 0.56}}, "Si_O_Si_bridges": 42, "oxygens_on_one_Si": 12, "O_O_bonds": 0}, "structure_from_the_learned_potentials": {"cell_angstrom": [10.5, 10.5, 30.0], "elements": "Si O O O O O O Si O Si O O Si O Si Si O O O O O O O Si O Si Si Si O Si O O Si O Si O O O Si Si O O O O O O Si Si O O O O O O Si Si O O O O O Si Si O O O O Si O Si O Si Hf O O Hf O O Hf Hf Hf O O Hf O O Hf O O O O O O Hf Hf O O Hf O O O O O O O O Hf O O Hf O O Hf Hf O O Hf O O O O O O Hf O Hf O O O Hf O O O Hf Hf Hf Hf O O O O O Hf Hf O O O O Ac Ac Ac O O Sr O O Ac O Ac Sr Ac O O", "tags": "1110101010101110100110010101011000111110100101100001110011010011010000012111122211122211212122121112111211122212212212112221211112122121212122221111111111111111111", "positions_angstrom": [[7.832, 4.658, 12.057], [4.582, 1.505, 12.089], [4.741, 3.533, 16.369], [4.388, 4.452, 6.236], [4.561, 6.35, 10.455], [7.135, 4.186, 6.169], [2.112, 2.178, 12.248], [8.097, 5.47, 6.544], [7.717, 3.555, 13.197], [2.338, 1.19, 5.98], [6.157, 1.494, 9.963], [5.652, 2.505, 7.613], [5.635, 7.48, 9.804], [7.094, 6.722, 9.895], [0.242, 5.661, 12.338], [0.326, 8.301, 8.605], [10.46, 9.518, 12.092], [5.387, 7.601, 8.214], [7.51, 8.94, 7.147], [6.75, 1.162, 14.738], [3.959, 5.215, 12.791], [2.685, 3.723, 7.948], [7.8, 0.941, 7.738], [0.833, 2.629, 11.378], [9.202, 10.196, 5.592], [7.242, 10.249, 14.065], [0.176, 9.542, 5.923], [1.777, 6.471, 15.052], [9.549, 5.746, 5.844], [4.807, 2.138, 10.606], [0.64, 6.982, 11.51], [5.148, 8.707, 5.952], [6.307, 1.23, 8.385], [0.181, 9.492, 7.537], [3.172, 1.168, 12.985], [6.431, 5.566, 12.246], [9.624, 8.26, 9.741], [5.411, 8.711, 10.753], [7.358, 5.266, 9.249], [5.132, 10.328, 6.208], [9.078, 5.711, 12.449], [1.743, 5.409, 6.008], [5.978, 4.854, 8.45], [1.728, 5.176, 16.073], [0.517, 6.892, 7.815], [3.558, 1.923, 9.622], [4.92, 5.217, 11.533], [0.481, 6.482, 6.241], [0.49, 7.967, 5.455], [2.345, 2.781, 5.523], [3.814, 0.568, 5.663], [8.187, 0.085, 12.768], [1.442, 8.702, 9.79], [0.547, 4.208, 11.719], [2.765, 4.144, 6.378], [6.256, 7.944, 6.883], [7.883, 4.302, 10.471], [6.053, 9.192, 13.718], [8.501, 5.274, 8.12], [5.084, 3.717, 10.93], [6.557, 0.323, 5.545], [7.849, 10.387, 6.476], [9.797, 0.392, 12.79], [2.838, 10.126, 12.87], [1.267, 0.123, 5.351], [1.073, 2.528, 9.77], [5.297, 0.058, 7.834], [2.272, 2.344, 8.694], [1.971, 1.234, 7.564], [5.749, 4.013, 7.059], [7.004, 6.656, 6.264], [0.255, 8.447, 10.933], [9.945, 2.225, 24.214], [1.988, 0.468, 21.0], [6.999, 4.024, 20.875], [0.641, 5.892, 20.46], [9.961, 7.811, 20.257], [3.547, 3.974, 24.641], [2.104, 7.473, 23.119], [4.695, 5.722, 24.207], [8.338, 0.641, 19.381], [4.294, 9.988, 17.76], [4.651, 0.342, 20.546], [9.943, 5.725, 24.223], [5.945, 5.723, 22.622], [5.987, 0.472, 24.588], [0.642, 2.061, 20.484], [1.415, 3.98, 20.717], [8.795, 7.476, 24.649], [6.914, 5.714, 18.803], [8.798, 0.481, 24.649], [1.86, 9.35, 18.79], [8.796, 3.973, 24.644], [4.693, 9.22, 24.213], [0.896, 9.155, 20.541], [0.694, 9.218, 22.637], [10.079, 0.148, 20.189], [8.272, 3.889, 18.915], [9.004, 7.341, 17.44], [0.738, 3.976, 24.587], [4.725, 7.655, 19.99], [3.187, 7.223, 14.965], [6.027, 6.04, 15.381], [3.222, 9.221, 22.825], [8.498, 0.769, 17.426], [1.914, 7.422, 21.026], [5.892, 5.033, 17.008], [8.474, 2.226, 22.825], [0.738, 0.475, 24.587], [7.36, 7.475, 23.116], [1.378, 6.079, 18.607], [3.546, 7.473, 24.64], [9.945, 9.224, 24.224], [5.56, 5.754, 20.434], [8.473, 9.227, 22.838], [3.219, 5.723, 22.824], [10.32, 5.844, 16.974], [0.701, 2.224, 22.632], [4.294, 2.135, 18.772], [7.137, 0.465, 21.054], [0.693, 5.728, 22.635], [3.225, 2.222, 22.83], [5.987, 3.98, 24.588], [5.535, 2.413, 20.546], [3.547, 0.471, 24.644], [5.884, 9.205, 20.569], [1.638, 1.794, 18.769], [4.389, 5.66, 18.207], [9.3, 2.491, 19.93], [7.361, 0.476, 23.121], [4.437, 4.117, 20.532], [8.472, 5.726, 22.834], [5.986, 7.469, 24.583], [8.296, 7.323, 19.297], [7.358, 3.976, 23.115], [3.193, 0.468, 19.147], [4.693, 2.223, 24.22], [9.279, 5.487, 19.777], [5.947, 2.229, 22.637], [7.072, 7.382, 21.005], [0.737, 7.475, 24.597], [5.948, 9.219, 22.63], [2.109, 3.973, 23.115], [2.11, 0.472, 23.116], [10.1, 1.668, 11.793], [9.256, 5.419, 15.389], [7.351, 3.668, 17.038], [7.371, 9.22, 19.132], [4.14, 8.25, 12.726], [2.689, 3.894, 18.007], [5.215, 3.399, 13.977], [9.93, 4.001, 17.683], [1.036, 5.94, 13.705], [10.109, 9.762, 16.292], [10.253, 0.727, 14.291], [8.144, 9.325, 15.093], [5.904, 1.239, 16.979], [0.81, 7.5, 15.925], [3.265, 7.744, 17.65], [9.068, 2.907, 15.295], [7.883, 7.044, 14.433], [3.585, 1.749, 14.428], [6.891, 2.166, 19.078]]}, "structure_after_r2SCAN": {"cell_angstrom": [10.5, 10.5, 30.0], "elements": "Si O O O O O O Si O Si O O Si O Si Si O O O O O O O Si O Si Si Si O Si O O Si O Si O O O Si Si O O O O O O Si Si O O O O O O Si Si O O O O O Si Si O O O O Si O Si O Si Hf O O Hf O O Hf Hf Hf O O Hf O O Hf O O O O O O Hf Hf O O Hf O O O O O O O O Hf O O Hf O O Hf Hf O O Hf O O O O O O Hf O Hf O O O Hf O O O Hf Hf Hf Hf O O O O O Hf Hf O O O O Ac Ac Ac O O Sr O O Ac O Ac Sr Ac O O", "tags": "1110101010101110100110010101011000111110100101100001110011010011010000012111122211122211212122121112111211122212212212112221211112122121212122221111111111111111111", "positions_angstrom": [[7.626, 4.488, 12.048], [4.426, 1.302, 12.037], [4.389, 3.05, 16.382], [4.388, 4.452, 6.236], [4.51, 6.227, 10.366], [7.135, 4.186, 6.169], [1.966, 2.027, 12.21], [8.097, 5.47, 6.544], [7.427, 3.307, 13.09], [2.338, 1.19, 5.98], [6.129, 1.446, 9.969], [5.652, 2.505, 7.613], [5.583, 7.414, 9.812], [7.062, 6.689, 9.926], [-0.006, 5.449, 12.317], [0.326, 8.301, 8.605], [10.287, 9.261, 12.114], [5.387, 7.601, 8.214], [7.51, 8.94, 7.147], [6.654, 0.824, 14.708], [3.762, 5.191, 12.702], [2.685, 3.723, 7.948], [7.8, 0.941, 7.738], [0.686, 2.445, 11.324], [9.202, 10.196, 5.592], [7.14, 9.929, 13.983], [0.176, 9.542, 5.923], [1.452, 6.252, 15.051], [9.549, 5.746, 5.844], [4.742, 2.005, 10.614], [0.344, 6.725, 11.394], [5.148, 8.707, 5.952], [6.307, 1.23, 8.385], [0.181, 9.492, 7.537], [2.992, 0.939, 12.9], [6.265, 5.434, 12.246], [9.539, 8.246, 9.642], [5.303, 8.604, 10.792], [7.351, 5.253, 9.253], [5.132, 10.328, 6.208], [8.851, 5.513, 12.532], [1.743, 5.409, 6.008], [5.978, 4.854, 8.45], [1.52, 4.936, 16.054], [0.517, 6.892, 7.815], [3.536, 1.85, 9.579], [4.782, 5.119, 11.491], [0.481, 6.482, 6.241], [0.49, 7.967, 5.455], [2.345, 2.781, 5.523], [3.814, 0.568, 5.663], [8.0, -0.119, 12.649], [1.368, 8.561, 9.87], [0.283, 3.981, 11.73], [2.765, 4.144, 6.378], [6.256, 7.944, 6.883], [7.785, 4.225, 10.448], [5.927, 8.855, 13.782], [8.501, 5.274, 8.12], [4.956, 3.579, 11.0], [6.557, 0.323, 5.545], [7.849, 10.387, 6.476], [9.613, 0.175, 12.684], [2.598, 9.922, 12.736], [1.267, 0.123, 5.351], [1.036, 2.487, 9.732], [5.297, 0.058, 7.834], [2.272, 2.344, 8.694], [1.971, 1.234, 7.564], [5.749, 4.013, 7.059], [7.004, 6.656, 6.264], [0.09, 8.252, 10.912], [9.523, 1.62, 24.189], [1.609, -0.117, 20.979], [6.616, 3.399, 20.866], [0.26, 5.292, 20.43], [9.609, 7.233, 20.111], [3.125, 3.368, 24.616], [1.683, 6.867, 23.094], [4.274, 5.117, 24.182], [7.969, 0.038, 19.331], [3.975, 9.435, 17.785], [4.258, -0.252, 20.561], [9.521, 5.119, 24.198], [5.523, 5.118, 22.597], [5.565, -0.134, 24.563], [0.268, 1.462, 20.44], [1.038, 3.38, 20.712], [8.373, 6.87, 24.624], [6.563, 5.096, 18.835], [8.377, -0.124, 24.624], [1.492, 8.806, 18.767], [8.374, 3.368, 24.619], [4.272, 8.614, 24.188], [0.52, 8.572, 20.496], [0.273, 8.612, 22.612], [9.691, -0.437, 20.205], [7.958, 3.308, 18.885], [8.474, 6.594, 17.35], [0.316, 3.37, 24.562], [4.328, 7.081, 20.015], [2.818, 7.087, 15.028], [5.721, 5.47, 15.416], [2.801, 8.616, 22.8], [8.208, 0.18, 17.408], [1.508, 6.836, 21.02], [5.567, 4.479, 17.048], [8.052, 1.62, 22.8], [0.317, -0.131, 24.562], [6.938, 6.869, 23.09], [1.023, 5.493, 18.609], [3.125, 6.867, 24.615], [9.524, 8.618, 24.199], [5.146, 5.144, 20.394], [8.051, 8.621, 22.813], [2.797, 5.117, 22.799], [10.019, 5.323, 16.907], [0.28, 1.618, 22.607], [3.928, 1.574, 18.761], [6.748, -0.126, 21.028], [0.271, 5.122, 22.61], [2.804, 1.616, 22.806], [5.566, 3.374, 24.562], [5.183, 1.804, 20.508], [3.126, -0.135, 24.618], [5.502, 8.616, 20.532], [1.258, 1.217, 18.722], [4.078, 5.065, 18.316], [8.934, 1.891, 19.889], [6.939, -0.13, 23.096], [4.062, 3.498, 20.566], [8.05, 5.12, 22.809], [5.565, 6.864, 24.558], [7.904, 6.716, 19.264], [6.936, 3.37, 23.09], [2.846, -0.094, 19.128], [4.272, 1.617, 24.195], [8.882, 4.889, 19.849], [5.526, 1.624, 22.612], [6.691, 6.793, 20.982], [0.315, 6.869, 24.572], [5.526, 8.613, 22.605], [1.687, 3.367, 23.09], [1.688, -0.134, 23.091], [9.986, 1.396, 11.634], [9.1, 4.861, 15.278], [7.028, 3.124, 17.022], [6.987, 8.614, 19.094], [3.946, 8.033, 12.713], [2.331, 3.341, 17.981], [4.922, 3.242, 13.914], [9.63, 3.498, 17.677], [0.835, 5.759, 13.642], [10.043, 9.579, 16.149], [10.059, 0.565, 14.18], [8.158, 9.014, 14.908], [5.544, 0.751, 16.849], [0.348, 7.144, 15.909], [2.927, 7.172, 17.685], [8.667, 2.465, 15.151], [7.656, 6.682, 14.648], [3.405, 1.441, 14.367], [6.534, 1.557, 19.022]]}, "run_times": ["melt and quench of 2 cells with the learned potential PET-MAD, 64 runs (163 atoms): 2,123 to 6,211 s each on 4 vCPUs (AMD EPYC, Intel Xeon).", "r²SCAN relaxation, 128 runs (163 atoms): 343 to 2,501 s each on 16 vCPUs (AMD EPYC, Intel Xeon).", "HSE06 single point, 4 runs (163 atoms): 776 to 2,224 s each on 16 vCPUs (AMD EPYC, Intel Xeon)."]}